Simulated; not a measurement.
{"formula": "SmN", "space_group": "Fm-3m", "property": "Seebeck coefficient against doping and temperature", "of": {"carriers": "electrons"}, "method": {"name": "Boltzmann equation at a constant relaxation time, on r²SCAN's bands with spin–orbit coupling", "program": "VASP 6.6.1 and BoltzTraP2 26.3.1", "known_error": "In our tests on 18 doped crystals with gaps under 1 eV in r²SCAN, it missed 76 measured coefficients by 24 μV/K in the median, and nine in ten by under 100."}, "notes": ["The bands are VASP's, with its own PAW files, since our DFT code can't give spin–orbit coupling with the PAW files that we made to hold 4f in the core. So their gap without the coupling can differ from the ground state's.", "BoltzTraP2 interpolated the bands from 183 k-points that symmetry leaves distinct, and misses further points near the edges by about 1 meV.", "The undoped values hang on the gap, and the coefficient above all on the assumption that electrons and holes have the same relaxation time.", "Each mass is that of one parabolic band with as many electrons and the same conductivity or Seebeck coefficient. Those are of the electrons alone, and count the undoped crystal's own among them.", "While one sign of carrier conducts, the coefficient depends on how the relaxation time changes with energy, and not on its length. The second set of values has scattering in proportion to the density of states, which in doped crystals missed measurements by more, nearly always falling short, and sometimes had the wrong sign.", "The highest power factor is sought among the dopings of 10¹⁷ to 10²¹ per cm³ that give the coefficient the carriers' own sign, and leave the Fermi level within 0.5 eV of the gap.", "Doping only moves the Fermi level in the static crystal's bands, which is crude at 10²¹ per cm³. Phonon drag and polarons are left out, and whether the crystal can be so doped or so heated isn't calculated.", "The remaining notes are on the crystal's structure and ground state.", "Sm is calculated as trivalent, with its 4f electrons held in the core, so their moment and levels are left out. Its PAW file is pslibrary's, regenerated with an added f projector that was set by agreement with VASP.", "Sm's empty 4f level may really lie below the conduction band, and narrow the gap."], "caution": "Some of these results are doubtful; see the notes after them.", "values": {"net_doping_per_cm3": [1e+18, 1e+19, 1e+20, 1e+21], "seebeck_coefficient_microvolt_per_K": {"300 K": [-298, -187, -63, null], "600 K": [-111, -170, -118, null], "900 K": [-61, -85, -143, null]}, "seebeck_coefficient_with_scattering_by_density_of_states_microvolt_per_K": {"300 K": [-276, -130, -26, null], "600 K": [-183, -168, -63, null], "900 K": [-145, -142, -93, null]}, "conductivity_over_relaxation_time_1e18_per_ohm_m_s": {"300 K": [0.29, 2.1, 15, null], "600 K": [2.1, 2.8, 14, null], "900 K": [6.5, 6.9, 14, null]}, "undoped_seebeck_coefficient_microvolt_per_K": {"300 K": -207, "600 K": -100, "900 K": -59}, "undoped_seebeck_coefficient_with_scattering_by_density_of_states_microvolt_per_K": {"300 K": -293, "600 K": -184, "900 K": -145}, "undoped_conductivity_over_relaxation_time_1e18_per_ohm_m_s": {"300 K": 0.16, "600 K": 2.1, "900 K": 6.5}, "undoped_carriers_of_each_sign_per_cm3": {"300 K": 5.9e+17, "600 K": 9e+18, "900 K": 3.2e+19}, "fermi_level_above_the_conduction_band_bottom_eV": {"300 K": [-0.04, 0.02, 0.16, null], "600 K": [-0.04, -0.01, 0.14, null], "900 K": [-0.01, 0.0, 0.11, null]}, "conductivity_mass_in_electron_masses": {"300 K": [0.13, 0.14, 0.18, null], "600 K": [0.16, 0.17, 0.2, null], "900 K": [0.19, 0.2, 0.21, null]}, "seebeck_mass_in_electron_masses": {"300 K": [0.39, 0.4, 0.46, null], "600 K": [0.44, 0.44, 0.48, null], "900 K": [0.48, 0.49, 0.51, null]}, "highest_power_factor_over_relaxation_time_1e10_W_per_m_K2_s": {"300 K": 7.7, "600 K": 20, "900 K": 36}, "doping_at_that_power_factor_per_cm3": {"300 K": 2e+19, "600 K": 9e+19, "900 K": 3e+20}, "seebeck_coefficient_at_that_power_factor_microvolt_per_K": {"300 K": -138, "600 K": -122, "900 K": -106}, "gap_of_these_bands_eV": 0.15}, "structure": {"cell": {"a": 5.054}, "sites": [["Sm", "4a", 0, 0, 0], ["N", "4b", 0.5, 0.5, 0.5]], "relaxed_in": "r²SCAN", "starting_structure": "a measured one from the Crystallography Open Database"}, "ground_state": {"method": "r²SCAN", "program": "our DFT code", "energy_above_hull_meV_per_atom": 0, "magnetic_order_without_4f_moments": "none"}, "notes_on_the_results": {"notes": ["The undoped crystal's own electrons and holes change the coefficient by 10 μV/K or more up to 10¹⁸ per cm³ at 300 K, up to 10¹⁹ at 600 K and up to 10²⁰ at 900 K, and the second set's often at heavier doping and lower temperature too. Those values hang on the gap, and on giving electrons and holes the same relaxation time. r²SCAN usually makes a gap too narrow. In our DFT code and without spin–orbit coupling, HSE06 gives these bands a gap of 0.65 eV.", "The bands have a gap of 0.15 eV, against a gap of 0.20 eV without spin–orbit coupling. The 4f electrons of Sm are held in the core. That leaves out their moments, which would scatter the carriers, and their levels, which may lie in the gap and trap them.", "Within 0.3 eV of their bottom, the conduction bands have minima at X (3 valleys). Valleys with a barrier of under 15 meV between them count as one.", "A null Seebeck coefficient at one doping is where the Fermi level would lie over 0.5 eV beyond the gap, which wasn't calculated.", "The remaining notes are on the crystal's structure and ground state.", "In r²SCAN, a gap as narrow as this crystal's is often half the real one, or less."]}, "run_times": {"this_property": ["VASP, r²SCAN single point, 2 runs (2 atoms): 8 s (5×5×5 k-mesh, light settings) and 13 s (9×9×9 k-mesh) on 4 vCPUs.", "VASP, r²SCAN single point with band energies (2 atoms, 9×9×9 k-mesh, bands at 149 k-points): 61 s on 4 vCPUs (AMD EPYC).", "VASP, r²SCAN+SOC single point with band energies, 4 runs (2 atoms, 8×8×8 k-mesh): from 88 s (bands at 56 k-points) to 1.9 min (bands at 55 k-points) on 4 vCPUs (AMD EPYC), summing to 6.8 min.", "BoltzTraP2, band interpolation and Boltzmann transport (2 atoms, 4 bands, 183 irreducible k-points): 26 s on 4 vCPUs (AMD EPYC).", "BoltzTraP2, band interpolation and search for valleys (2 atoms, 4 bands, 183 irreducible k-points): 29 s on 4 vCPUs (AMD EPYC).", "Together these used 37 vCPU-minutes."]}}